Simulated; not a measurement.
{"subject": "Diffusion of one Co adatom on monolayer WSe₂", "series": ["Adatoms on monolayer WSe₂, in which the adatom changes", "Co adatoms on free-standing monolayers, in which the monolayer changes"], "substrate": "The cell has W₁₆Se₃₂ and one adatom, in 13.20 × 13.20 Å at 60°, and is 18.8 Å high. The sheet is free-standing, with no atom held, and its unstrained r²SCAN+rVV10 lattice constant is 3.299 Å. The clean slab was relaxed in each semilocal method, also from one random shake, which found nothing lower by over 0.02 eV.", "method": {"r²SCAN+rVV10": "Plane-wave PAW in the DFT code, with a cutoff of 510 eV (the middle of a smooth one), 2 × 2 k-points centred on Γ, Gaussian smearing of 0.01 eV extrapolated to zero, and a dipole correction. Spin is collinear, with a free moment. Each site and saddle is converged to 0.03 eV/Å on DFT's own forces, and each saddle's DFT curvature along its path is negative or nearly zero, unless a doubt says otherwise. Forces had an SCF tolerance of 1e-6 eV an atom, which is looser than the default. Each energy had the default, and the program's search for lower electronic states.", "rev-vdW-DF2": "Converged in the same way at its own lattice constant (+0.2%), with a cutoff of 420 eV. Its points began at r²SCAN+rVV10's, and it had no search of its own for other sites or paths.", "PBEsol": "Converged in the same way at its own lattice constant (-0.9%), with a cutoff of 420 eV. Its points began at r²SCAN+rVV10's, and it had no search of its own for other sites or paths.", "HSE06+D3(BJ)": "Single points on r²SCAN+rVV10's structures, at 420 eV, with the search for lower electronic states. D3 has its published weights, under which its coefficients can jump along a path, so the barriers are HSE06's without it. Only each route's highest saddle was repeated.", "search": "The learned potential PET-OMat-S v1.0.0, corrected to this case's 36 r²SCAN+rVV10 points, proposed the structures. From 6 unlike places it found 3 sites and traced 3 paths between sites. Exchange with the surface's atoms isn't covered. Every energy here is DFT's, but which sites a saddle joins, and the stability of each point in other directions, rest on that corrected potential.", "left_out": "The energies have no zero-point or thermal part, and no spin–orbit coupling. The cell is neutral, and the surface has no defects but those named."}, "known_errors": ["Against 87 measured barriers on flat faces, mostly of metals, r²SCAN+rVV10's median error is 26% (0.08 eV), more often too high than too low, which misses our mark of 20%. Between cases that share an adatom or a substrate and differ by over 0.1 eV, it has the right order in 169 of 186 pairs, with a mean error of 47% of the mean difference. The measurements have errors too, and those of different laboratories sometimes differ severalfold. Only 9 of them aren't on metals (Ge(001), Si(001), TiO2(110), graphene), and there the median error is 31% (0.09 eV), or 26% in PBEsol.", "Against 26 measured adsorption energies of metal atoms, nearly all on metals, r²SCAN+rVV10's median error is 26% (0.53 eV; always guessing the measured median gives 15%), and it binds too strongly in 21. That misses our mark of 10%.", "A harder search from other starts, begun on another potential, was made for 10 random cases of this sort. It changed 1 of 8 barriers by over 0.03 eV (+0.03 eV), and 1 more had a value in only one of the searches. Rearranged structures are only met by chance, and it met one over 0.1 eV below the usual search's lowest in none of those cases. In one its lowest site was 0.4 eV (15%) higher.", "In 5 random cases on sheets, a wider cell changed barriers by a mean of 0.01 eV (2% of their mean size) and at most 0.02 eV, and adsorption energies by a mean of 0.03 eV (1% of their mean size) and at most 0.08 eV. In 1 case the larger cell gave no barrier."], "meanings": "An adsorption energy is from the clean slab and the free atom, and is negative where the atom binds. A barrier for hopping is the highest saddle on the lowest route that was found from the adatom's lowest site to a copy of it, less that site's energy. A structure counts as rearranged, and not as a site, if an atom of the slab has left its place, or if the adatom lies over 2 Å below where it would touch the slab from above (by covalent radii).", "doubts": ["Some of these results are doubtful; see the notes after them."], "energies_eV": {"barrier for hopping, in the easiest direction": {"r²SCAN+rVV10": 0.594, "rev-vdW-DF2": 1.075, "PBEsol": 1.4}, "adsorption energy": {"r²SCAN+rVV10": -1.706, "rev-vdW-DF2": -2.075, "PBEsol": -2.703, "HSE06+D3(BJ)": -0.873}}, "not_found": ["HSE06 has no barrier for hopping in the easiest direction, as it puts the saddle's structure 0.030 eV below the site's."], "agreement_between_methods": ["The barrier for hopping spans 0.806 eV among these 3 methods, or 79% of their mean size.", "The adsorption energy spans 1.830 eV among these 4 methods, or 99% of their mean size.", "They agree on the sign of each energy that more than one of them gives."], "rates_per_second": {"about": "At 25, 100, 250 and 400 °C, for crossing one copy of that saddle from the site that its barrier counts from, by transition-state theory with no tunnelling or recrossing. Every method takes r²SCAN+rVV10's prefactors, which treat the adatom alone, on a held slab, as a quantum harmonic oscillator. The prefactors haven't been checked against measurements, and an error of 0.1 eV in a barrier changes a rate 49-fold at 25 °C and 5.6-fold at 400 °C.", "hopping, in the easiest direction": {"prefactor": "3.4e13, 3.3e13, 3.2e13, 3.2e13 (from vibrations of 5.9, 6.0 and 6.7 THz at the site, and 1.9 and 4.0 THz across the saddle)", "r²SCAN+rVV10": "3.1e3, 3.1e5, 6.1e7, 1.1e9", "rev-vdW-DF2": "2.3e-5, 1.0e-1, 1.4e3, 2.8e5", "PBEsol": "7.4e-11, 4.1e-6, 1.0e0, 1.0e3", "fastest_over_slowest": "4.2e13, 7.7e10, 5.8e7, 1.1e6"}}, "routes_in_r²SCAN+rVV10": {"barrier for hopping, in the easiest direction": "Routes of this height span the whole plane. On the corrected potential one of them has 2 moves, of 2.0 and 2.1 Å, and advances by (3.3, 0.0) Å."}, "sites_and_saddles_in_r²SCAN+rVV10": {"lowest site": {"place": "the site above W", "nearest_neighbours_A": "2 Se at 2.21, 1 Se at 2.26, 1 W at 2.58", "height_over_the_clean_slab's_outermost_atom_A": 0.97, "most_displaced_atom_of_the_slab": "Se, by 0.16 Å", "adatom's_Bader_charge_e": 0.34, "adatom's_Hirshfeld_moment_muB": 1.19, "cell's_moment_muB": 1.0, "highest_filled_and_lowest_empty_level_at_the_sampled_k_points_from_the_vacuum_eV": {"r²SCAN+rVV10": [-4.32, -3.62], "HSE06+D3(BJ)": [-4.33, -3.11]}, "atoms_around_the_adatom_A": "Co 0.00 0.00 0.00; Se -1.72 1.05 -0.89; Se 0.05 -2.02 -0.89; Se 1.79 1.03 -0.90; W 0.01 0.00 -2.58; Se -3.26 -1.88 -0.97; Se 0.04 3.85 -0.96; Se 3.35 -1.89 -0.97; W -3.27 0.01 -2.64; W -1.62 -2.84 -2.64"}, "saddle of the hop": {"energy_over_the_lowest_site_eV": 0.594, "place": "0.8 Å from a hexagon's centre", "nearest_neighbours_A": "1 Se at 2.45, 1 Se at 2.47", "height_over_the_clean_slab's_outermost_atom_A": 1.83, "most_displaced_atom_of_the_slab": "Se, by 0.02 Å", "adatom's_Bader_charge_e": 0.26, "adatom's_Hirshfeld_moment_muB": 2.5, "cell's_moment_muB": 3.0, "highest_filled_and_lowest_empty_level_at_the_sampled_k_points_from_the_vacuum_eV": {"r²SCAN+rVV10": [-4.27, -3.62], "HSE06+D3(BJ)": [-4.05, -3.3]}, "adatom's_rough_share_of_the_motion_along_the_path": 0.97, "atoms_around_the_adatom_A": "Co 0.00 0.00 0.00; Se 0.70 1.46 -1.83; Se -0.93 -1.38 -1.82; Se 2.34 -1.38 -1.82; Se -2.60 1.47 -1.82; W -0.95 0.52 -3.50"}, "other site 1": {"energy_over_the_lowest_site_eV": 0.513, "place": "a hexagon's centre", "nearest_neighbours_A": "3 Se at 2.53", "height_over_the_clean_slab's_outermost_atom_A": 1.71, "most_displaced_atom_of_the_slab": "Se, by 0.03 Å", "adatom's_Bader_charge_e": 0.3, "adatom's_Hirshfeld_moment_muB": 2.36, "cell's_moment_muB": 3.0, "highest_filled_and_lowest_empty_level_at_the_sampled_k_points_from_the_vacuum_eV": {"r²SCAN+rVV10": [-4.16, -3.6]}, "atoms_around_the_adatom_A": "Co 0.00 0.00 0.00; Se -1.63 -0.94 -1.69; Se 1.63 -0.94 -1.69; Se 0.00 1.88 -1.69; W 0.00 -1.91 -3.38; W -1.65 0.96 -3.38; W 1.65 0.95 -3.38; Se 0.00 -3.81 -1.70; Se -3.30 1.91 -1.70; Se 3.30 1.91 -1.70"}}, "clean_surface": {"band_edges_on_a_Γ_centred_3x3_mesh_from_the_vacuum_eV": {"r²SCAN+rVV10": [-5.35, -3.64], "HSE06+D3(BJ)": [-5.48, -3.44]}, "the_same_at_the_k_points_of_the_adatom's_runs,_which_can_miss_the_edges": {"r²SCAN+rVV10": [-5.51, -3.41], "HSE06+D3(BJ)": [-5.66, -3.18]}}, "free_atom": {"moment_muB": {"r²SCAN+rVV10": 3.0, "rev-vdW-DF2": 3.0, "PBEsol": 3.0, "HSE06+D3(BJ)": 3.0}}, "notes_on_the_results": {"doubts": ["In r²SCAN+rVV10, rev-vdW-DF2, PBEsol and HSE06+D3(BJ) the spin differs between a site and its saddle. The barrier assumes that it changes freely, and a crossing of the two states elsewhere on the path could lie higher."]}, "run_times": ["r²SCAN+rVV10 scan of a sheet's lattice constant in the DFT code (3 atoms): 15 s on 8 vCPUs (AMD EPYC).", "r²SCAN+rVV10 relaxation of a clean slab (48 atoms): 190 s on 16 vCPUs (AMD EPYC).", "search for sites and paths on the learned potential PET-OMat-S v1.0.0 (49 atoms): 66 s on 8 vCPUs (AMD EPYC).", "r²SCAN+rVV10 single points that steer the search in the DFT code, 6 runs (49 atoms): 130 to 989 s each on 16 vCPUs (AMD EPYC, Intel Xeon, Intel Xeon 6975P-C).", "search for sites and paths on the learned potential PET-OMat-S v1.0.0, corrected to the DFT points so far, 3 runs (49 atoms): 130 to 168 s each on 8 vCPUs (AMD EPYC).", "r²SCAN+rVV10 points that settle a minimum, and its search for lower states, in the DFT code, 3 runs (49 atoms): 404 to 1,507 s each on 16 vCPUs (Intel Xeon).", "r²SCAN+rVV10 points that settle a saddle, and its search for lower states, in the DFT code (49 atoms): 5,669 s on 16 vCPUs (AMD EPYC 9755).", "r²SCAN+rVV10 single point of a clean slab, with the search for lower states, in the DFT code (48 atoms): 222 s on 16 vCPUs (AMD EPYC 9R45).", "r²SCAN+rVV10 states of a free atom in the DFT code (1 atoms): 152 s on 8 vCPUs (AMD EPYC).", "r²SCAN+rVV10 single point of a clean slab, for its band edges, in the DFT code (48 atoms): 8 s on one H200.", "r²SCAN+rVV10 single points for the adatom's vibrations in the DFT code, 2 runs (49 atoms): 642 to 903 s each on 16 vCPUs (Intel Xeon, Intel Xeon 6975P-C).", "rev-vdW-DF2 scan of a sheet's lattice constant in the DFT code (3 atoms): 22 s on 8 vCPUs (AMD EPYC).", "rev-vdW-DF2 relaxation of a clean slab, 2 runs (48 atoms): 28 to 226 s each on 16 vCPUs (Intel Xeon).", "rev-vdW-DF2 single point of a clean slab, with the search for lower states, in the DFT code (48 atoms): 161 s on 16 vCPUs (Intel Xeon).", "rev-vdW-DF2 states of a free atom in the DFT code (1 atoms): 109 s on 8 vCPUs (AMD EPYC).", "rev-vdW-DF2 points that settle a minimum, and its search for lower states, in the DFT code (49 atoms): 2,125 s on 16 vCPUs (Intel Xeon).", "rev-vdW-DF2 points that settle a saddle, and its search for lower states, in the DFT code (49 atoms): 542 s on 16 vCPUs (Intel Xeon).", "PBEsol scan of a sheet's lattice constant in the DFT code (3 atoms): 18 s on 8 vCPUs (AMD EPYC).", "PBEsol relaxation of a clean slab, 2 runs (48 atoms): 20 to 72 s each on 16 vCPUs (AMD EPYC, Intel Xeon).", "PBEsol single point of a clean slab, with the search for lower states, in the DFT code (48 atoms): 121 s on 16 vCPUs (Intel Xeon).", "PBEsol states of a free atom in the DFT code (1 atoms): 26 s on 8 vCPUs (AMD EPYC).", "PBEsol points that settle a minimum, and its search for lower states, in the DFT code (49 atoms): 390 s on 16 vCPUs (Intel Xeon).", "PBEsol points that settle a saddle, and its search for lower states, in the DFT code (49 atoms): 521 s on 16 vCPUs (Intel Xeon 6975P-C).", "HSE06+D3(BJ) single point of a clean slab, with the search for lower states, in the DFT code (48 atoms): 1,375 s on 32 vCPUs (AMD EPYC 9755).", "HSE06+D3(BJ) states of a free atom in the DFT code (1 atoms): 49 s on 8 vCPUs (AMD EPYC).", "HSE06+D3(BJ) single point of a clean slab, for its band edges, in the DFT code (48 atoms): 103 s on 32 vCPUs (AMD EPYC 9755).", "HSE06+D3(BJ) single points, with the search for lower states, in the DFT code (49 atoms): 4,585 s on 32 vCPUs (AMD EPYC 9755)."]}